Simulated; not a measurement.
{"formula": "InSnO2F", "space_group": "P4mm", "property": "refractive index and optical absorption", "method": {"name": "r²SCAN+rVV10 by independent particles, moved to HSE06's gap, without excitons, local fields, phonons or spin–orbit coupling", "program": "dft", "known_error": "In our tests on 54 crystals with direct gaps over 1.2 eV, it missed the refractive index measured below the gap by 3% on average, while Abbe numbers were about a quarter too high, and absorption near the edge was often only half the measured."}, "notes": ["Local fields would lower the index and the absorption most for light polarised perpendicular to its layers. In our tests on four layered semiconductors, that index less the one within the layers was 0.2 to 0.6 too high, so a large birefringence may be half the real one, and a small one many times too small or of the wrong sign.", "The onsets share the error of HSE06's gap. In our tests on 31 oxides and halides of Zn, Cd, Ga, In, Ge, Sn or Sb, HSE06's gap was nearly always narrower than the measured one, by 0.55 eV on average.", "The remaining notes are on the crystal's structure and ground state.", "The gap of an oxide of Zn, Cd, In or tetravalent Sn in r²SCAN+rVV10 is often half the real one."], "structure": {"cell": {"a": 3.966, "c": 4.829}, "sites": [["In", "1a", 0, 0, 0], ["Sn", "1b", 0.5, 0.5, 0.3931], ["O", "2c", 0.5, 0, 0.1491], ["F", "1a", 0, 0, 0.5771]], "relaxed_in": "r²SCAN+rVV10", "starting_structure": "a calculated one from the Open Quantum Materials Database"}, "values": {"refractive_index_at_long_wavelengths": 2.09, "electronic_permittivity": 4.36, "refractive_index_at_589_nm": 2.18, "birefringence_at_long_wavelengths": 0.026, "birefringence_at_589_nm": 0.001, "abbe_number": 14, "onset_of_direct_absorption_at_1_per_μm_eV": 3.27, "onset_above_band_gap_eV": 0.7, "onset_of_direct_absorption_at_10_per_μm_eV": 3.89, "direct_absorption_at_589_nm_per_μm": 0, "efficiency_of_an_ideal_solar_cell_0.5_μm_thick_by_direct_absorption_percent": 1.8}, "ground_state": {"method": "r²SCAN+rVV10", "program": "dft", "energy_above_hull_meV_per_atom": 100, "magnetic_order": "none"}, "notes_on_the_results": {"notes": ["Every transition is moved up by 0.65 eV, which makes the least direct gap 3.27 eV, as in HSE06. The band gap in HSE06 is 2.57 eV, and without phonons nothing is absorbed between the two.", "The transition across r²SCAN+rVV10's least direct gap, at Z, is allowed: its Kane energy 2|p|²/m is 2.59 eV, as a mean over polarisations (0.00 across c and 7.8 along c).", "Some polarisation reaches 1 per μm at 3.27 eV, and at 3.41 eV all of them do, a spread of 0.13 eV. By axis, it is first reached at 3.41 eV across c and 3.27 eV along c.", "Up to 10 eV, the mean ε₂, smoothed by 0.1 eV, has peaks of 5.4 at 4.8 eV, 4.3 at 6.1 eV, 8.0 at 7.6 eV and 3.4 at 9.5 eV.", "Sunlight (AM1.5G) offers 5.3 mA/cm² above the band gap of 2.57 eV, of which a film 500 nm thick on a mirror, with no reflection at its front, absorbs 0.9 by direct transitions. With only the radiative loss of a perfect absorber with that gap, a film's efficiency would be 1.8%. With so indirect a gap a real film also absorbs with a phonon's help, as silicon does, and could be far more efficient."]}, "run_times": {"this_property": ["HSE06 single point with band energies (5 atoms, 108 k-points, bands at 2 k-points): 12 s on 16 vCPUs (AMD EPYC).", "r²SCAN+rVV10 single point with independent-particle optics, 2 runs (5 atoms, 200 k-points): 11 s (1 k-point for the optics, 9 empty bands) and 29 s (17 empty bands, k·p interpolation between the k-points) on 4 vCPUs (AMD EPYC).", "Together these used 5.9 vCPU-minutes."]}}